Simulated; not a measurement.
{"formula": "LaRhPtP2", "space_group": "P4/nmm", "property": "Bader charges", "method": {"name": "r²SCAN, with Bader's analysis of the density", "program": "our DFT code", "known_error": "In our tests on over 100 crystals, our DFT code's and VASP's mean charges of an element differed by 0.01 e in the median, and by about 0.3 e at most, in perchlorates, where our DFT code's match a calculation with all the electrons."}, "notes": ["Sites are numbered by element in the order of the structure's list, and are given only where an element's atoms differ by 0.05 e or more.", "A Bader charge is not an oxidation state: in a salt it's usually smaller, and in an alloy it also counts how the atoms share the space.", "Our own script averages the atoms' charges, and gives any maximum of the density on a bond between two like atoms of a non-metal or metalloid to those atoms.", "Electrons between the atoms, as in an electride, count as an atom's unless the density has a maximum there.", "The values leave out spin–orbit coupling.", "The remaining notes are on the crystal's structure and ground state.", "The magnetic orders were compared without spin–orbit coupling, which is strong on Rh, and can change which is lowest.", "r²SCAN can give a metal moments that are too large, or that the real one lacks, and can choose the wrong order."], "caution": "The crystal's structure or ground state is in some doubt; see the notes after the results.", "values": {"mean_charges_e": {"La": 1.63, "Rh": -0.32, "Pt": -0.71, "P": -0.3}, "charges_of_unlike_sites_e": {"P1": -0.12, "P2": -0.48}, "mean_basin_volumes_Å3": {"La": 19.7, "Rh": 17.4, "Pt": 19.4, "P": 15.6}}, "structure": {"origin_choice": 2, "cell": {"a": 4.262, "c": 9.66}, "sites": [["La", "2c", 0.25, 0.25, 0.2512], ["Rh", "2a", 0.75, 0.25, 0], ["Pt", "2c", 0.25, 0.25, 0.6155], ["P", "2b", 0.75, 0.25, 0.5], ["P", "2c", 0.25, 0.25, 0.8707]], "relaxed_in": "r²SCAN", "starting_structure": "a calculated one from the Open Quantum Materials Database"}, "ground_state": {"method": "r²SCAN", "program": "our DFT code", "energy_above_hull_meV_per_atom": 71, "magnetic_order": "antiferromagnetic", "kind_of_order_is_decided_in_this_method": false}, "notes_on_the_results": {"notes": ["The remaining notes are on the crystal's structure and ground state.", "The magnetic order is undecided, since the lowest states are too close to rank with confidence."]}, "run_times": {"this_property": ["Our DFT code, r²SCAN single point with Bader charges (20 atoms, 256 k-points, spin-polarised): 38 s on 16 vCPUs (AMD EPYC)."]}}